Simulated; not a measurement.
{"formula": "HfTcCoSn", "space_group": "F-43m", "property": "plasma frequency and Fermi velocity", "method": {"name": "r²SCAN", "program": "The DFT code and BoltzTraP2 26.3.1", "known_error": "In our tests on 28 metals, its plasma frequencies missed the measured ones by 13% in the median and were mostly too high, most of all in the magnets Fe and FeSn, at 1.7 and 2.6 times the measured."}, "notes": ["BoltzTraP2 interpolated the bands from 11473 irreducible k-points. The sums over the Fermi surface are at 300 K, without spin–orbit coupling, averaged over magnetic domains. The plasma frequency is Drude's, unscreened. All electrons are taken to have one mean free path λ, which isn't calculated. Correlations that make electrons heavier are left out.", "These are the figures of the magnetic order that is given, and can change much with that order.", "The remaining notes are on the crystal's structure and ground state.", "r²SCAN puts the magnetic metals Cr, Fe and Co too low in energy beside many of their compounds, so one that has been made can seem unstable, most of all where that element is among its competing phases. r²SCAN puts grey tin, the reference for Sn, about 0.1 eV per atom too far below white tin, the metal (against the real difference in Mehl et al., arXiv:2010.07168). So a metal's formation energy can be about 0.1 eV too high for each Sn atom, as our fit to measured intermetallics also finds, with a wide scatter. That changes its energy above the hull only where elemental Sn is a competing phase."], "caution": "Some of these results are doubtful; see the notes after them.", "structure": {"cell": {"a": 6.347}, "sites": [["Hf", "4a", 0, 0, 0], ["Tc", "4c", 0.25, 0.25, 0.25], ["Co", "4d", 0.75, 0.75, 0.75], ["Sn", "4b", 0.5, 0.5, 0.5]], "relaxed_in": "r²SCAN", "starting_structure": "a calculated one from the Open Quantum Materials Database"}, "values": {"plasma_frequency_eV": 0.33, "rms_fermi_velocity_1e5_m_per_s": 2.25, "resistivity_times_mean_free_path_1e-16_ohm_m2": null}, "ground_state": {"method": "r²SCAN", "program": "dft", "energy_above_hull_meV_per_atom": 71, "magnetic_order": "antiferromagnetic"}, "notes_on_the_results": {"notes": ["On their own k-mesh, these sums have 0.013 states per eV and atom at the Fermi level.", "The resistivity times λ is 1200 × 10⁻¹⁶ Ω m² in all directions. A product of over 999 isn't given as a value, since it is only rough, and the k-mesh's noise can make it far too low.", "In this method it has few carriers, whose number rests on a slight overlap of the bands, so these figures are only rough.", "The remaining notes are on the crystal's structure and ground state.", "Only some starts reach its moments, and DFT often gives such a metal moments that the real one lacks, so this one's may not be real."]}, "run_times": {"this_property": ["r²SCAN single point with band energies, 29 runs (8 atoms, 1,728 k-points, spin-polarised): from 52 s (bands at 88 k-points) to 2.9 min (bands at 764 k-points) on 16 vCPUs (Intel Xeon), summing to 61 min.", "BoltzTraP2, band interpolation and Boltzmann transport, 4 runs (8 atoms, 10 bands): from 4 s (88 irreducible k-points) to 15 s (1,248 irreducible k-points) on 4 vCPUs (AMD EPYC), summing to 29 s.", "BoltzTraP2, band interpolation and Boltzmann transport, 2 runs (8 atoms, 10 bands): 57 s (3,818 irreducible k-points) and 10 min (11,473 irreducible k-points) on 32 vCPUs (AMD EPYC).", "Together these used 22 vCPU-hours."]}}